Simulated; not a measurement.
{"material": "amorphous Ge₃₇Ga₃₀Te₃₃", "family": "selector and phase-change alloys", "design": {"base": "Te", "second": "Ge", "second_percent": 37, "third": "Ga", "third_percent": 30, "fourth": null, "fourth_percent": 0}, "nominal_atomic_percent": {"Ga": 30.0, "Ge": 37.0, "Te": 33.0}, "method": "A learned potential (a NEP) cooled 6 melts of about 100 atoms (starting temperature 1200 K) at 0.7 K/ps, under 0.3 GPa, and another, PET-MAD, annealed them. r²SCAN+rVV10 then relaxed each glass's atoms and volume at 0 K. The melts were cooled under a load, which was chosen to bring six trial glasses near their measured densities. So fast a quench leaves more disorder than a real glass has, and the composition may really crystallise or unmix. The cells were relaxed in r²SCAN+rVV10 at one k-point, without spin, first by VASP and then more tightly by our DFT code, which moved a cell's atoms by up to 0.98 Å. The density, the neighbours, the spectrum and HSE06's levels are our DFT code's, of the cells as it left them. The moduli, the formation energy and any dielectric constant are VASP's, of the cells as VASP had left them. A cell counts as relaxed if no force is over 0.15 eV/Å. A learned potential proposes how the ions follow a strain or a field, and directions in which it slides are pinned. That can leave one cell's modulus a fifth too high. The moduli are Voigt's averages, an upper bound. Neighbours are counted within 0.4 Å of the sum of their covalent radii but not across four-membered rings, and their means are over the atoms. The mean bond length averages each kind of bond's median. The formation energy is from the elements' crystals and molecules, whose runs had their own cutoff and k-meshes, with no correction. The electrons' responses are plain r²SCAN's. The spectrum is our DFT code's, of independent electrons on a 2×2×2 mesh, with the empty bands raised by HSE06's shift. Tauc's line is fitted where α is 100,000 to 400,000 per cm. The index is at 1550 nm, from that spectrum alone. The index leaves out the defects' absorption, below the Tauc gap or under 0.25 eV in r²SCAN. From that cut up to the foot of the range of Tauc's fit, or to 0.2 eV above the cut if that is higher, ε₂ is capped by a curve of Tauc's form, (1 − cut/E)², which is scaled to meet the spectrum there, so that ε₂ falls to zero with no step. That shape is a choice. The index's standard error holds the cut and the cap still. A nearly gapless cell's index can be a fifth from the others'. The gap between a cell's HSE06 levels is left out where its gap at Γ in r²SCAN+rVV10 is under 0.25 eV, as such a cell may have a lower state with spin. In plain r²SCAN the mean gap of the cells whose HSE06 gaps are given is 0.55 eV at Γ, but 0.36 eV on the spectrum's mesh, so a gap at Γ can overstate a cell's band gap.", "check_against_measurements": {"summary": "Against measurements on chalcogenide films and glasses, this method's mean error, and its root-mean-square error in a change, were: density 3% low and 4% (32 cases, and 1 with no value); Young's modulus 14% low and 20% (32 cases); index 7% high and 11% (18 cases); dielectric constant κ 4% high and 24% (8 cases, and 2 with no value); Tauc gap 22% low and 29% (27 cases). Over amorphous materials of all sorts, they were 1% high and 2% for 50 bond lengths, and 1% high and 13% for 53 coordination numbers. Between like materials the Tauc gap did no better than predicting no change. There were too few cases to judge dielectric constant κ. No formation energy or thermal conductivity was compared. The check didn't have the cap on the spectrum, or our DFT code's relaxation, spectra and levels, so the errors with those are untested.", "properties": {"density": {"bar": "met", "least_change_taken_as_resolved": "10%"}, "Young's modulus": {"bar": "missed, with an error in a change of 20%, against a bar of 13% and 44% for predicting no change", "least_change_taken_as_resolved": "22%"}, "refractive index": {"bar": "missed, with an error in a change of 11%, against a bar of 3.5% and 22% for predicting no change", "least_change_taken_as_resolved": "13%"}, "mean bond length": {"bar": "missed, with an error in a change of 2.7% among films, against a bar of 2% and 22% for predicting no change", "least_change_taken_as_resolved": "4%"}, "mean coordination number": {"bar": "missed, with an error in a change of 13% (15% among films), against a bar of 10% and 69% for predicting no change", "least_change_taken_as_resolved": "17%"}}, "failed": {"Tauc gap, between like materials": "an error in a change of 29%, against a bar of 9% and 24% for predicting no change"}}, "density_g_per_cm3": {"mean": 5.384, "standard_error": 0.032, "cells": 6}, "youngs_modulus_gpa": null, "refractive_index": {"mean": 4.165, "standard_error": 0.077, "cells": 6}, "tauc_gap_ev": {"mean": 0.713, "standard_error": 0.046, "cells": 6}, "mean_coordination": {"mean": 3.597, "standard_error": 0.012, "cells": 6}, "mean_bond_length_angstrom": {"mean": 2.585, "standard_error": 0.002, "cells": 6}, "formation_energy_ev_per_atom": {"mean": -0.062, "standard_error": 0.005, "cells": 6}, "reuss_lower_bound_on_youngs_modulus_gpa": null, "neighbours": {"Ga": {"Ga": {"number": 0.344, "median_distance_angstrom": 2.454}, "Ge": {"number": 1.428, "median_distance_angstrom": 2.469}, "Te": {"number": 2.189, "median_distance_angstrom": 2.689}}, "Ge": {"Ga": {"number": 1.158, "median_distance_angstrom": 2.469}, "Ge": {"number": 2.009, "median_distance_angstrom": 2.474}, "Te": {"number": 0.779, "median_distance_angstrom": 2.681}}, "Te": {"Ga": {"number": 1.99, "median_distance_angstrom": 2.689}, "Ge": {"number": 0.874, "median_distance_angstrom": 2.681}}}, "spectrum": {"note": "Near and below the gap it includes the defect states that so fast a quench leaves. There one cell's transition can dominate, and so coarse a mesh can exaggerate it.", "photon_energy_ev": [0.2, 0.7, 1.2, 1.7, 2.2, 2.7, 3.2, 3.7], "epsilon_2": [0.0, 3.901, 5.688, 8.948, 12.217, 14.697, 16.02, 16.269]}, "each_cells_hse06_gap_between_levels_at_gamma_ev": [null, 0.898, 0.9, 0.897, 0.614, 0.685], "hse06_shift_of_the_spectrum_ev": 0.289, "each_cells_refractive_index": [4.353, 3.923, 3.941, 4.148, 4.312, 4.29], "notes_on_the_results": {"why_null": "Values of youngs_modulus_gpa and reuss_lower_bound_on_youngs_modulus_gpa that aren't known to be sound are left out.", "remarks": ["Cell 1 gave no response to a field. As VASP had left it, its gap in r²SCAN is under 0.25 eV, which is too narrow for a finite field.", "Cell 3 gave no response to a field. As VASP had left it, its gap in r²SCAN is under 0.25 eV on the spectrum's finer mesh, which is too narrow for a finite field, and its response is left out.", "Cell 4 gave no response to a field. As VASP had left it, its ε∞ was very uneven or far too large, as a level in the gap can make it, and is left out.", "HSE06's highest filled and lowest empty levels at Γ may be a defect's.", "HSE06's shift is how much further apart it puts the six levels on each side of the gap, on average, than r²SCAN does.", "Tauc's line is fitted to the cells' mean r²SCAN spectrum of independent electrons, raised by HSE06's shift, where α is 100,000 to 400,000 cm⁻¹.", "The cells that have a spectrum have a mean density of 5.384 g/cm³.", "These cells' mean spectrum absorbs at the index's wavelength (α is about 40,000 cm⁻¹, before any cap), so that figure is the real part.", "The index depends on the place and the shape of its cut. With a linear ramp from 0.2 eV below the cut to 0.2 eV above it, in place of the cap, it would be 4.264."]}, "run_times": ["melt and quench on a learned NEP in LAMMPS, and an anneal on PET-MAD-S 1.6, 6 runs (100 atoms): 1,124 to 1,143 s each on 4 vCPUs (AMD EPYC).", "r²SCAN+rVV10 relaxation in our DFT code, 6 runs (100 atoms): 58 to 147 s each on 8 vCPUs (AMD EPYC).", "r²SCAN optical spectrum and HSE06 levels in our DFT code, 6 runs (100 atoms): 104 to 183 s each on 16 vCPUs (AMD EPYC)."]}